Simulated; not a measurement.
{"formula": "Cs3NdSb2O6", "space_group": "P-3m1", "property": "effective masses", "method": {"name": "r²SCAN without spin–orbit coupling or phonons, as the bare bands' conductivity masses, averaged over each edge's carriers at 300 K", "program": "Our DFT code and BoltzTraP2 26.3.1", "known_error": "We have no test with 4f electrons in the core, and in our tests against HSE06 with spin–orbit coupling, r²SCAN's mean masses were 8% off for the electrons of 12 semiconductors and 13% off for the holes of nine, which were mostly too light."}, "notes": ["A carrier's mass is the harmonic mean over directions.", "The distance to the next band is the least at one k-point, among the states within 0.1 eV of the edge.", "Spin–orbit coupling on its heavy atoms can change the masses markedly.", "Real 4f levels, which are left out, can lie within the gap, and then take the place of a band edge.", "The remaining notes are on the crystal's structure and ground state.", "Nd is calculated as trivalent, with its 4f electrons held in the core, so their moment and levels are left out. Its PAW file is pslibrary's, regenerated with an added f projector that was set by agreement with VASP.", "The gap in r²SCAN is usually too narrow, but the 4f levels that are left out, above all Pr's and Tb's, can really lie inside a wide gap, and make the real one narrower still.", "The ground state's values with spin–orbit coupling are our DFT code's without it, plus the changes that VASP finds in r²SCAN, since our DFT code can't add it with our PAW files that hold 4f electrons in the core."], "structure": {"cell": {"a": 6.358, "c": 7.935}, "sites": [["Cs", "1a", 0, 0, 0], ["Cs", "2d", "1/3", "2/3", 0.3301], ["Nd", "1b", 0, 0, 0.5], ["Sb", "2d", "1/3", "2/3", 0.7875], ["O", "6i", 0.177, 0.823, 0.6739]], "relaxed_in": "r²SCAN", "starting_structure": "a calculated one from the Alexandria database"}, "values": {"electron_mass_mₑ": 1.6, "electron_masses_by_direction_mₑ": {"in the ab plane": 1.1, "along c": 10}, "electron_density_of_states_mass_mₑ": 5.0, "effective_density_of_conduction_states_at_300_K_per_cm3": 2.8e+20, "conduction_bottom_at": "Γ", "distance_to_the_next_conduction_band_eV": 0.0, "hole_mass_mₑ": 1.3, "hole_masses_by_direction_mₑ": {"in the ab plane": 1.1, "along c": 1.9}, "hole_density_of_states_mass_mₑ": 1.3, "effective_density_of_valence_states_at_300_K_per_cm3": 3.6e+19, "valence_top_at": "Γ", "distance_to_the_next_valence_band_eV": 0.66}, "ground_state": {"method": "r²SCAN", "program": "our DFT code", "energy_above_hull_meV_per_atom": 0, "magnetic_order_without_4f_moments": "none"}, "notes_on_the_results": {"notes": ["Two bands meet at the conduction bottom, to within 5 meV."]}, "run_times": {"this_property": ["Our DFT code, r²SCAN single point with band energies, 2 runs (12 atoms, 36 k-points): 7 s (bands at 1 k-point) and 14 s (bands at 31 k-points) on 4 vCPUs (Intel Xeon).", "Our DFT code, r²SCAN single point with band energies, 4 runs (12 atoms, 36 k-points): from 13 s (bands at 198 k-points) to 26 s (bands at 320 k-points) on 16 vCPUs (Intel Xeon), summing to 81 s.", "BoltzTraP2, band interpolation and Boltzmann transport (12 atoms, 4 bands, 458 irreducible k-points): 4 s on 4 vCPUs (AMD EPYC).", "Together these used 23 vCPU-minutes."]}}